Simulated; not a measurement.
{"formula": "Sr2CuGaO3S", "space_group": "P4/nmm", "property": "point defect", "of": {"defect": "Li on Sr's site", "site": ["Sr", "2c", 0.25, 0.25, 0.1843]}, "method": {"name": "HSE06 supercell at one k-point, with the atoms held where r²SCAN left them after a search in PBEsol, and corrected for its size", "program": "VASP 6.6.1, with our DFT code for the band gap and the permittivities, and pydefect 0.10.1 for the correction"}, "notes": ["Charges from +1 to −1 were calculated, in a supercell of 128 atoms whose images lie 10.9 Å apart. There, at one mean-value k-point, away from Γ, VASP relaxed nine defect structures with PBEsol, and then, with r²SCAN, the best at each charge that the defect held. A relaxation stops, often at its first step in the second functional, once it is predicted to gain under 4 meV more in the first or 8 meV in the second, and that gain is counted. One that runs out of steps may have up to 50 meV left. The size correction (after Kumagai and Oba) uses a static permittivity of 13.2 to 16.0 by axis. Of two sites it is on the one that is lowest at a charge of −1, by 0.27 eV in PBEsol. Its other charges were started only there, and on another site its levels may differ.", "Only the nearest neighbours are listed, so longer bonds may be left out.", "A shallow level's depth isn't the hybrid's own, since the model takes its mass and permittivity from the study in r²SCAN.", "The remaining notes are on the crystal's structure and ground state.", "r²SCAN puts Cu's and Ag's filled d levels too high, so such a compound's gap is typically 0.8 to 1.5 eV too narrow, and can close."], "caution": "Some of these results are doubtful; see the notes after them.", "values": {"host_band_gap_eV": 2.06, "stable_charges": [0, -1], "transition_levels": [{"charges": "0/-1", "above_valence_band_eV": 0.1, "below_conduction_band_eV": 1.96, "kind": "shallow acceptor"}]}, "structure": {"origin_choice": 2, "cell": {"a": 3.858, "c": 15.749}, "sites": [["Sr", "2c", 0.25, 0.25, 0.1843], ["Sr", "2c", 0.25, 0.25, 0.4133], ["Cu", "2a", 0.75, 0.25, 0], ["Ga", "2c", 0.25, 0.25, 0.6884], ["O", "2c", 0.25, 0.25, 0.5693], ["O", "4f", 0.75, 0.25, 0.2884], ["S", "2c", 0.25, 0.25, 0.9099]], "relaxed_in": "r²SCAN", "starting_structure": "a calculated one from the Materials Project"}, "ground_state": {"method": "r²SCAN", "program": "our DFT code", "energy_above_hull_meV_per_atom": 15, "magnetic_order": "none"}, "notes_on_the_results": {"notes": ["VASP then ran HSE06 on two of the defect's structures and on the perfect cell, with the atoms held. Those are the states that were stable in r²SCAN or might become so, and the hybrid hasn't tested any other charge. The valence-band top is the perfect cell's highest level, moved by r²SCAN's step from its k-point to the true top, and the gap of 2.1 eV is HSE06's by our DFT code.", "As the Fermi level rises through the gap, the defect's charge goes from 0 to −1. (0/−1) is shallow: no deeper state of its hole was found, and a hydrogen-like model with a calculated band mass of 1.7 free-electron masses binds it by roughly 0.1 eV. No positive state was found to be stable in the gap.", "Counting from the valence-band top, the study from r²SCAN's energies, in the same gap, has (0/−1) shallow, about 0.1 eV from the valence-band top by a hydrogen-like model.", "At a charge of −1, it has 4 O at 2.09 Å, where Sr had 4 O at 2.53 Å and 4 S at 3.11 Å (of which 4 S are now 3.57 Å away), and lies 0.8 Å off the site.", "In HSE06 some of the charge is in a band at a charge of 0, so that state is left out.", "These further numbers aren't settled. A state at a charge of 0 isn't counted, since some of the charge is in a band. If it is counted, then by HSE06's own states, at 0 and −1, (0/−1) lies 0.23 eV above the valence-band top. The energy of so spread a hole depends on the cell. At its one k-point, the perfect crystal's highest filled level lies 0.06 eV below the valence-band top, and the hole gains up to 0.07 eV by exchange with itself."], "on_the_method": {"known_error": "Only two deep acceptors' levels were checked, which were 0.06 and 0.13 eV deeper than measured."}}, "run_times": {"this_property": ["Our DFT code, r²SCAN single point (16 atoms, 36 k-points): 10 s on 4 vCPUs (AMD EPYC).", "Our DFT code, HSE06 single point (16 atoms, 98 k-points): 77 s on 16 vCPUs (AMD EPYC).", "Our DFT code, r²SCAN single point with band energies (16 atoms, 98 k-points, bands at 4 k-points): 14 s on 4 vCPUs (AMD EPYC).", "Our DFT code, r²SCAN DFPT Γ-point phonons, permittivity and Born charges with their ground state (16 atoms, 98 k-points, further k-points of its own for the field's response): 64 s on 16 vCPUs (AMD EPYC).", "pydefect, finite-size charge corrections, 9 runs: 2 to 3 s each on 4 vCPUs (AMD EPYC), summing to 21 s.", "Its runs, timed or not, include those on the perfect crystal, and the semilocal search for the defect's structures."]}}